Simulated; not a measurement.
{"series": "SiH4* + Cl* → SiH3* + HCl* on tetragonal MoSi₂(112)", "what_changes": "the layer that covers the face", "about": "These values are gathered from the members' own records, and the series may have further members that aren't given here. A pair of members is compared in the methods that have both. The methods disagree on it if two put it in opposite orders, each by more than any stated margin, and it's otherwise too close to tell if one is within that margin. Signs are counted likewise. A percentage is null where the mean size is within the margin. Agreement between methods doesn't show that they're right.", "quantities": [{"quantity": "the top above the reactants, in eV", "methods_and_checks": ["Plane-wave PAW DFT. rev-vdW-DF2 made the structures and vibrations, from starts that learned potentials proposed, and r²SCAN+rVV10, optB88-vdW and RPBE are single points on those structures. optB88-vdW is close kin to rev-vdW-DF2, so their agreement shows little. RPBE has no dispersion, so it binds large fragments too weakly, to the slab and to each other. A star marks what is adsorbed. Energies are electronic, with no zero-point energy unless they say so. PET-MAD ran with D3 dispersion. A covered cell keeps its whole layer, and no barrier to getting through that is counted. Against 15 barriers of small molecules on Ru, Rh, Ir and NiAl, derived from measurements (three are those of functionals that match molecular beams, one of them RPBE), the mean absolute error was 0.41 eV (46% of the mean size) in rev-vdW-DF2, 0.50 (55%) in r²SCAN+rVV10, 0.35 (39%) in optB88-vdW and 0.16 (18%) in RPBE. On average rev-vdW-DF2 put the 7 from the gas 0.56 eV (77%) too low, the 5 splittings on the surface 0.29 eV (31%) too low and the 3 recombinations 0.28 eV (22%) too high. In rev-vdW-DF2, 29 differences between them of over 0.2 eV (0.87 on average) were 58% off, and 86% had the right sign. So rev-vdW-DF2 missed our pass mark (0.2 eV and 25%, with differences under 50% off and 85% right in sign). RPBE met it. Trends between faces are barely tested. No measured case had a halogen, a precursor or a large ligand, or was on Mo or a silicide. That check is of clean faces. Among spectators only two values were checked, water's binding among O on Ru and CO's barrier to burning among O on Rh (with 0.44 of a layer, against the measured 0.5), and the mean absolute error was 0.18 eV (20% of the mean size) in rev-vdW-DF2, 0.33 (37%) in r²SCAN+rVV10, 0.18 (21%) in optB88-vdW and 0.27 (30%) in RPBE. These are too few for a pass."], "members": [{"member": "none", "rev-vdW-DF2": 1.46, "r²SCAN+rVV10": 1.52, "optB88-vdW": 1.56, "RPBE": 1.65}, {"member": "Cl*, 6 in the cell, or 4.8 a nm²", "note": "Its own record lists doubts. ", "rev-vdW-DF2": 1.4, "r²SCAN+rVV10": 1.5, "optB88-vdW": 1.5, "RPBE": 1.7}, {"member": "Cl*, 10 in the cell, or 8.1 a nm²", "note": "Its own record lists doubts. ", "rev-vdW-DF2": 1.9, "r²SCAN+rVV10": 2.12, "optB88-vdW": 2.15, "RPBE": 2.32}], "agreement": {"margin": 0.05, "all methods but RPBE": {"on_each_member's_sign": {"agree": 3, "disagree": 0}, "on_each_pair's_order": {"agree": 2, "disagree": 0, "too_close_to_tell": 1}}, "all methods": {"on_each_member's_sign": {"agree": 3, "disagree": 0}, "on_each_pair's_order": {"agree": 2, "disagree": 0, "too_close_to_tell": 1}}, "r²SCAN+rVV10 against rev-vdW-DF2": {"on_each_member's_sign": {"agree": 3, "disagree": 0}, "on_each_pair's_order": {"agree": 2, "disagree": 0, "too_close_to_tell": 1}, "mean_difference": 0.127, "mean_absolute_difference_as_percent_of_the_mean_size": 8.0, "mean_absolute_difference_in_changes_between_members_as_percent_of_their_mean_size": 32.0}, "optB88-vdW against rev-vdW-DF2": {"on_each_member's_sign": {"agree": 3, "disagree": 0}, "on_each_pair's_order": {"agree": 3, "disagree": 0}, "mean_difference": 0.15, "mean_absolute_difference_as_percent_of_the_mean_size": 9.5, "mean_absolute_difference_in_changes_between_members_as_percent_of_their_mean_size": 30.0}, "RPBE against rev-vdW-DF2": {"on_each_member's_sign": {"agree": 3, "disagree": 0}, "on_each_pair's_order": {"agree": 2, "disagree": 0, "too_close_to_tell": 1}, "mean_difference": 0.303, "mean_absolute_difference_as_percent_of_the_mean_size": 19.1, "mean_absolute_difference_in_changes_between_members_as_percent_of_their_mean_size": 46.0}}}]}